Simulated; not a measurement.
{"formula": "Cu3Mg2SbO6", "space_group": "R-3c", "property": "Seebeck coefficient against doping and temperature", "of": {"carriers": "electrons"}, "method": {"name": "Boltzmann equation at a constant relaxation time, on r²SCAN's bands with spin–orbit coupling", "program": "The DFT code and BoltzTraP2 26.3.1", "known_error": "In our only tests with gaps over 1 eV in r²SCAN, on three oxides and TiCoSb, whose gaps reach 2.2 eV, it fell short of all 14 measured coefficients, typically by a third. Our checks add no k-points between the lines that a note describes, so a value can occasionally be off by several times what they show, above all where many bands cross near an edge, as in a supercell."}, "notes": ["Each mass is that of one parabolic band with as many electrons and the same conductivity or Seebeck coefficient.", "The values without an axis are for grains of all orientations side by side.", "While one sign of carrier conducts, the coefficient depends on how the relaxation time changes with energy, and not on its length. The second set of values has scattering in proportion to the density of states, which in doped crystals missed measurements by more, nearly always falling short, and sometimes had the wrong sign.", "The highest power factor is sought among the dopings of 10¹⁷ to 10²¹ per cm³ that give the coefficient the carriers' own sign, and leave the Fermi level within 0.5 eV of the gap.", "Doping only moves the Fermi level in the static crystal's bands, which is crude at 10²¹ per cm³. Phonon drag and polarons are left out, and whether the crystal can be so doped or so heated isn't calculated.", "The remaining notes are on the crystal's structure and ground state.", "r²SCAN puts Cu's and Ag's filled d levels too high, so such a compound's gap is typically 0.8 to 1.5 eV too narrow, and can close."], "structure": {"cell": {"a": 5.351, "c": 34.383}, "sites": [["Cu", "18e", 0.3482, 0, 0.25], ["Mg", "12c", 0, 0, 0.1671], ["Sb", "6b", 0, 0, 0], ["O", "36f", 0.0012, 0.3203, 0.5299]], "relaxed_in": "r²SCAN", "starting_structure": "a calculated one from the Open Quantum Materials Database"}, "values": {"net_doping_per_cm3": [1e+18, 1e+19, 1e+20, 1e+21], "seebeck_coefficient_microvolt_per_K": {"300 K": [-443, -249, -90, -20], "600 K": [-534, -337, -155, -41], "900 K": [-585, -389, -200, -62]}, "seebeck_coefficient_with_scattering_by_density_of_states_microvolt_per_K": {"300 K": [-398, -207, -61, -7], "600 K": [-486, -290, -114, -16], "900 K": [-536, -340, -154, -27]}, "seebeck_coefficient_by_axis_microvolt_per_K": {"a": {"300 K": [-442, -248, -89, -21], "600 K": [-532, -336, -154, -42], "900 K": [-584, -388, -200, -63]}, "c": {"300 K": [-444, -250, -91, -17], "600 K": [-535, -338, -156, -39], "900 K": [-588, -390, -201, -60]}}, "conductivity_over_relaxation_time_1e18_per_ohm_m_s": {"300 K": [0.042, 0.41, 4.0, 32], "600 K": [0.04, 0.4, 3.9, 32], "900 K": [0.039, 0.39, 3.8, 32]}, "conductivity_over_relaxation_time_by_axis_1e18_per_ohm_m_s": {"a": {"300 K": [0.037, 0.37, 3.5, 29], "600 K": [0.035, 0.35, 3.4, 28], "900 K": [0.034, 0.34, 3.3, 28]}, "c": {"300 K": [0.051, 0.51, 5.0, 40], "600 K": [0.05, 0.5, 4.9, 40], "900 K": [0.049, 0.49, 4.8, 40]}}, "undoped_seebeck_coefficient_microvolt_per_K": {"900 K": -484}, "undoped_seebeck_coefficient_with_scattering_by_density_of_states_microvolt_per_K": {"900 K": -777}, "undoped_seebeck_coefficient_by_axis_microvolt_per_K": {"a": {"900 K": -325}, "c": {"900 K": -772}}, "undoped_conductivity_over_relaxation_time_1e18_per_ohm_m_s": {"900 K": 0.0024}, "undoped_conductivity_over_relaxation_time_by_axis_1e18_per_ohm_m_s": {"a": {"900 K": 0.0024}, "c": {"900 K": 0.0026}}, "undoped_carriers_of_each_sign_per_cm3": {"900 K": 5.2e+16}, "fermi_level_above_the_conduction_band_bottom_eV": {"300 K": [-0.07, 0.0, 0.11, 0.48], "600 K": [-0.19, -0.07, 0.09, 0.48], "900 K": [-0.33, -0.15, 0.05, 0.47]}, "conductivity_mass_in_electron_masses": {"300 K": [0.68, 0.68, 0.7, 0.87], "600 K": [0.7, 0.7, 0.72, 0.87], "900 K": [0.72, 0.72, 0.74, 0.89]}, "seebeck_mass_in_electron_masses": {"300 K": [0.67, 0.67, 0.69, 0.66], "600 K": [0.68, 0.68, 0.69, 0.69], "900 K": [0.69, 0.69, 0.69, 0.7]}, "highest_power_factor_over_relaxation_time_1e10_W_per_m_K2_s": {"300 K": 3.4, "600 K": 9.5, "900 K": 17}, "doping_at_that_power_factor_per_cm3": {"300 K": 5e+19, "600 K": 1e+20, "900 K": 2e+20}, "seebeck_coefficient_at_that_power_factor_microvolt_per_K": {"300 K": -132, "600 K": -134, "900 K": -139}, "gap_of_these_bands_eV": 1.43}, "ground_state": {"method": "r²SCAN", "program": "dft", "energy_above_hull_meV_per_atom": 0, "magnetic_order": "none"}, "notes_on_the_results": {"notes": ["The bands have a gap of 1.43 eV, against a gap of 1.43 eV without spin–orbit coupling.", "Within 0.3 eV of their bottom, the conduction bands have minima at Γ (one valley).", "The sums count the calculated bands' states within 1.2 eV of the band edges, with BoltzTraP2's limit on the Fermi function's argument (fd._FD_XMAX) set to 60. For the second set, our script finds the mean squared velocity at each energy in bins of 0.005 meV, on up to eight randomly shifted k-meshes.", "BoltzTraP2 interpolated the bands from 246 k-points that symmetry leaves distinct, and misses further points near the edges by about 1 meV. The crystal's lattice planes lie up to 11.5 Å apart, so each k-point near a band edge was put on a line of 16 across the zone, at right angles to those planes. As a check, the sums were repeated with lines of half as many, and with a Fourier series that is smoother from one line to the next, each time with other random shifts. That changes the given tables of Seebeck coefficients and conductivities by 4% or less, with a coefficient's size taken as at least 86 μV/K and at most 500.", "The undoped values hang on the gap, and the coefficient above all on the assumption that electrons and holes have the same relaxation time. At 900 K they hold only for a perfect crystal, since a real one's defects can outnumber so few carriers. At 300 and 600 K so few carriers cross the gap that they aren't given."]}, "run_times": {"this_property": ["r²SCAN+SOC single point with band energies (24 atoms, 49 k-points, bands at 28 k-points): 20 s on 16 vCPUs (AMD EPYC).", "r²SCAN+SOC single point with band energies, 3 runs (24 atoms, 49 k-points): from 46 s (bands at 82 k-points) to 81 s (bands at 83 k-points) on 16 vCPUs (Intel Xeon), summing to 3.1 min.", "BoltzTraP2, band interpolation and Boltzmann transport, 3 runs (24 atoms, 18 bands): from 17 s (126 irreducible k-points) to 19 s (246 irreducible k-points) on 4 vCPUs (AMD EPYC), summing to 53 s.", "BoltzTraP2, band interpolation and search for valleys (24 atoms, 18 bands, 86 irreducible k-points): 3 s on 4 vCPUs (AMD EPYC).", "Together these used 59 vCPU-minutes."]}}